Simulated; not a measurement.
{"formula": "Rh6PtSn", "space_group": "C2/m", "property": "Mössbauer parameters", "of": {"nucleus": "119Sn"}, "method": {"name": "r²SCAN", "program": "dft", "known_error": "In our tests its isomer shifts missed 27 measured ones by 0.12 mm/s on average, and its splittings were typically a quarter off, and too large for tin(II)."}, "notes": ["The parameters are for atoms at rest. Velocities are for the γ ray of 23.87 keV. The splitting has the sign of eQVzz, for the excited level's tabulated quadrupole moment Q of −132 mb (Stone, IAEA, INDC(NDS)-0833, 2021).", "The hyperfine field rests on the calculated magnetic order, leaves out its orbital and dipolar parts, and isn't given as a value. At Sb in Pd₂MnSb it was 15% too large (Phys. Rev. C 13, OSTI 7362589).", "The isomer shift is against CaSnO₃ or SnO₂, from the density at the nucleus by a straight line that is fitted to the measured shifts of 27 sites. How well it ranks similar crystals hasn't been tested.", "Spin–orbit coupling is left out, which can move the gradients at and beside Pt and Sn. In our tests it moved some heavy elements' by next to nothing, and Bi's in Bi₂Se₃ by over half.", "The gradients are those of the magnetic state, whose order, uneven filling of the orbitals or slight distortion can give a site a gradient or an asymmetry that the structure's symmetry forbids.", "Where the asymmetry is near 1, the signs and Vzz's axis say little."], "caution": "The crystal's structure or ground state is in some doubt; see the notes after the results.", "values": {"sites": {"Sn": {"isomer_shift_mm_per_s": 1.25, "quadrupole_splitting_mm_per_s": -0.13, "Vzz_1e21_V_per_m2": 1.46, "asymmetry": 0.82, "Vzz_axis": "along b", "contact_hyperfine_field_T": null}}}, "structure": {"cell": {"a": 8.63, "b": 3.9, "c": 7.781, "beta": 116.84}, "sites": [["Rh", "4i", 0.2483, 0, 0.3719], ["Rh", "4i", 0.25, 0, 0.8759], ["Rh", "4i", 0.5, 0, 0.2442], ["Pt", "2a", 0, 0, 0], ["Sn", "2c", 0, 0, 0.5]], "relaxed_in": "r²SCAN", "starting_structure": "a calculated one from the Alexandria database"}, "ground_state": {"method": "r²SCAN", "program": "dft", "energy_above_hull_meV_per_atom": 40, "magnetic_order": "ferromagnetic", "kind_of_order_is_decided_in_this_method": false}, "notes_on_the_results": {"notes": ["At Sn the calculation gives a contact hyperfine field of −2.4 T, counted as positive along the crystal's net spin moment.", "By Löwdin's projections, Sn's valence shell holds 1.28 s and 2.75 p electrons, of which the p orbital along the axis of Vzz holds 0.90 electrons, and the two across it 0.92 each on average. These counts move charge from anions to cations, so they compare only between sites with like neighbours, and to about 0.03 electron. In our tests an imbalance of under 0.2 electron followed the gradient poorly. In a few test crystals an s electron was worth about +3.6 mm/s of shift, and a p electron −0.4.", "The remaining notes are on the crystal's structure and ground state.", "The magnetic order is undecided, since the lowest states are too close to rank with confidence. DFT often gives a metal weak moments that the real one lacks, so this one's may not be real.", "Spin–orbit coupling takes the ground state's largest spin moment from 0.28 to 0.15 μB."]}, "run_times": {"this_property": ["r²SCAN single point with electric field gradients, 2 runs (8 atoms, spin-polarised): 2.0 min (1,728 k-points) and 4.5 min (3,600 k-points) on 16 vCPUs (AMD EPYC).", "r²SCAN single point (8 atoms, 810 k-points, spin-polarised): 76 s on 16 vCPUs (AMD EPYC).", "Together these used 2.1 vCPU-hours."]}}